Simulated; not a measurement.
{"formula": "ScCr6Si6", "space_group": "P6/mmm", "property": "relaxed structure and formation energy", "method": {"name": "r²SCAN", "program": "dft", "known_error": "On alloys and other crystals with few anions or none in our tests, it missed measured formation enthalpies by 0.05 eV per atom and volumes by 1.5% on average. Its competing phases and elements may have used any of our builds. Put on one zero, their energies agreed within 0.13 meV per atom in nine of ten, but about one magnetic run in fifty ended in another state."}, "notes": ["A learned potential took the relaxation's first steps, and DFT finished it. No distortion of lower symmetry was looked for, except any that an order of spins or orbitals brings, so the crystal may be unstable against one.", "The hull is built from a list of measured and predicted phases of these elements, in the same method. Most of those were relaxed by a learned potential and then loosely by DFT, which in a few left the potential's cell as it was.", "In our tests the cohesive energies of 22 transition metals missed by 0.4 eV per atom on average, and a compound carries its elements' errors in proportion.", "The states at the Fermi level are averaged over about 0.1 eV.", "A label such as Si1 counts that element's sites, in the structure's order.", "Our list of phases has no other structure of this formula, so none was compared.", "r²SCAN puts the magnetic metals Cr, Fe and Co too low in energy beside many of their compounds, so one that has been made can seem unstable, most of all where that element is among its competing phases. In our tests, the formation energies of CoSb, Co₂P, Zr₂Co, HfCo₂, FeGe, FeSi and Cr₃Si lay about 0.1 to 0.2 eV per atom above measured ones, but those of Pt's alloys with Cr or Fe (CrPt₃, FePt, FePt₃ and Fe₃Pt) lay about as far below."], "values": {"formation_energy_eV_per_atom": -0.261, "energy_above_hull_meV_per_atom": 74, "cohesive_energy_eV_per_atom": 4.34, "band_gap_eV": 0.0, "states_at_fermi_level_per_eV_per_atom": 0.54, "unenhanced_sommerfeld_coefficient_mJ_per_K2_per_mol_of_atoms": 1.27, "density_g_per_cm3": 5.23, "volume_Å3_per_atom": 12.82, "magnetic_order": "none", "dimensions_of_bonding": 3, "is_polar": false, "nearest_neighbours_Å": {"Si–Si": 2.42, "Cr–Si": 2.45, "Sc–Si": 2.8}, "neighbours": {"Sc": "8 Si (2 at 2.80 and 6 at 2.83 Å) and 12 Cr at 3.16 Å", "Cr": "6 Si (2 at 2.45, 2 at 2.46 and 2 at 2.58 Å), 4 Cr at 2.45 Å and 2 Sc at 3.16 Å [distorted icosahedron]", "Si1": "6 Cr at 2.45 Å, 3 Sc at 2.83 Å and 3 Si at 2.83 Å", "Si2": "6 Cr at 2.46 Å and 3 Si at 2.83 Å", "Si3": "1 Si at 2.42 Å, 6 Cr at 2.58 Å and 1 Sc at 2.80 Å"}, "lowest_mixture_of_other_formulas": [{"formula": "Cr5Si3", "space_group": "P6_3/mcm", "share_of_atoms": 0.44, "formation_energy_eV_per_atom": -0.216, "structure_is_by_analogy": true}, {"formula": "Sc2Cr3Si4", "space_group": "P4_12_12", "share_of_atoms": 0.346, "formation_energy_eV_per_atom": -0.529, "structure_is_from": "OQMD"}, {"formula": "CrSi2", "space_group": "I4/mmm", "share_of_atoms": 0.214, "formation_energy_eV_per_atom": -0.267, "structure_is_from": "the Materials Project"}], "energy_above_that_mixture_meV_per_atom": 74}, "structure": {"cell": {"a": 4.897, "c": 8.028}, "sites": [["Sc", "1a", 0, 0, 0], ["Cr", "6i", 0.5, 0, 0.2487], ["Si", "2c", "1/3", "2/3", 0], ["Si", "2d", "1/3", "2/3", 0.5], ["Si", "2e", 0, 0, 0.3492]], "relaxed_in": "r²SCAN", "before_relaxation": {"source": "a guess, made by putting other elements into another crystal's structure, and relaxing or resizing it with learned potentials", "space_group": "P6/mmm", "cell": {"a": 4.884, "c": 7.978}, "sites": [["Sc", "1a", 0, 0, 0], ["Cr", "6i", 0.5, 0, 0.2487], ["Si", "2c", "1/3", "2/3", 0], ["Si", "2d", "1/3", "2/3", 0.5], ["Si", "2e", 0, 0, 0.3494]]}}, "notes_on_the_results": {"notes": ["The formation energy is relative to hcp Sc (ferromagnetic in r²SCAN, unlike the real metal; the moments lower that metal by about 40 meV per Sc atom), antiferromagnetic bcc Cr and diamond Si.", "The Cr₅Si₃ in the mixture lies 29 meV per atom below a measured form, which is in space group I4/mcm (COD 1527284).", "The CrSi₂ in the mixture lies 21 meV per atom below a measured form, which is in space group P6_422 (COD 1532201).", "The relaxed crystal is itself among the listed phases, one built by analogy with a form of ScCr₆Ge₆.", "This is the lowest state found from 15 collinear starts. With the two compared states relaxed and with the full k-points, the best magnetic state is ferrimagnetic, with moments of up to 1.8 μB, and lies 41 meV per Cr higher."]}, "run_times": {"relaxation_and_ground_state": ["The learned potential PET-OMat, first guess at the structure, which DFT may not use (13 atoms): 10 s on 4 vCPUs (AMD EPYC).", "r²SCAN single point, 11 runs (13 atoms): from 7 s (320 k-points, light settings) to 29 s (320 k-points, spin-polarised, light settings) on 4 vCPUs (AMD EPYC), summing to 2.7 min.", "r²SCAN single point, 11 runs (spin-polarised): from 7 s (13 atoms, 320 k-points, light settings) to 46 s (26 atoms, 160 k-points, light settings) on 16 vCPUs (AMD EPYC), summing to 4.0 min.", "r²SCAN relaxation, 2 runs (13 atoms, 320 k-points): 8 s (5 steps) and 20 s (spin-polarised, 8 steps) on 16 vCPUs (AMD EPYC).", "r²SCAN single point with band energies (13 atoms, 320 k-points, bands at 128 k-points): 8 s on 16 vCPUs (AMD EPYC).", "Together these used 85 vCPU-minutes."]}}